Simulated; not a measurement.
{"material": "amorphous Ta₀.₆La₀.₄O₂.₁ on Si₃Ge", "family": "amorphous insulators on silicon, germanium and other cubic channels", "design": {"channel": "Si3Ge", "host": "Ta", "guest": "La", "share": 0.4, "nitrogen": 0}, "what": "one cell of amorphous Ta₀.₆La₀.₄O₂.₁", "formula": "La12Ta18O63", "method": "Quenched from the melt with the learned potential PET-MAD, which also gave the vibrations, and relaxed with its cell in r²SCAN (our DFT code). The gap with vibrations is from one snapshot, so its difference from the gap at rest is noisy. A gap is at Γ. It passes over one filled level for every 20 anions, and up to as many empty ones that are spread over fewer than ten atoms. The optical permittivity is from r²SCAN in VASP.", "check_against_measurements": {"summary": "This method failed its check, against internal photoemission from one group on 12 channels and photoemission from seven groups on silicon. Between channels, a change in the insulator's conduction edge over the channel's valence edge was 0.68 eV off (root mean square), where 0.5 was allowed and predicting no change gives 0.70. A change of insulator was 0.69 eV off for electrons, against 0.64, and 0.87 for holes, against 0.92. Without silica, both were about twice as far off as predicting no change. Against internal photoemission, the conduction edges of insulators other than silica lay 0.5 eV too low on silicon, on average, and 0.5 eV too high on germanium. Barriers for holes were 0.7 eV too high on average, and Al₂O₃'s and HfO₂'s on silicon 0.9 to 2.3 eV too high. Nine of the alloy channels weren't compared, SiGe among them. The channel's gap, which the barrier for electrons subtracts, is unchecked, as are the density, the permittivity and the bonds.", "properties": {}}, "caveats": ["By our own rule, a cell is partly crystallised if its cations' strongest Bragg peak is over half a perfect crystal's. Glassy ones have 0.15 to 0.4 of it, and some lie between.", "The hybrid's gaps of these glasses can miss those of real films by about 2 eV either way. Silica's is 9.9 eV against a measured 8.9 (Afanas'ev and Stesmans, 2000)."], "quench_ps": 13.8, "partly_crystallised": false, "density_g_cm3": 6.964, "optical_permittivity_zz": 4.048, "gap_ev": {"r2scan": 4.32, "hse06": 5.391, "dielectric_dependent_pbe0": 6.132, "dielectric_dependent_pbe0_with_vibrations": 5.934}, "cations": {"La": {"anions_around": 7.833, "median_bond_angstrom": 2.524}, "Ta": {"anions_around": 5.667, "median_bond_angstrom": 1.967}}, "largest_force_left_ev_angstrom": 0.015, "structure_from_learned_potential": {"lattice_angstrom": [[11.384, 0.0, 0.0], [0.0, 11.384, 0.0], [0.0, 0.0, 11.384]], "sites_fractional": [["O", 0.0382, 0.9558, 0.2791], ["La", 0.6144, 0.0653, 0.4356], ["O", 0.6963, 0.4466, 0.7336], ["O", 0.7101, 0.2453, 0.4529], ["O", 0.8485, 0.5198, 0.9387], ["O", 0.2018, 0.5095, 0.0517], ["O", 0.8926, 0.1325, 0.0779], ["O", 0.1651, 0.2508, 0.6233], ["La", 0.78, 0.7403, 0.9125], ["Ta", 0.3286, 0.7626, 0.7493], ["Ta", 0.6859, 0.382, 0.3568], ["Ta", 0.5978, 0.5725, 0.0825], ["O", 0.093, 0.9937, 0.5133], ["O", 0.016, 0.9926, 0.9169], ["O", 0.0623, 0.6175, 0.2428], ["Ta", 0.8998, 0.1277, 0.9061], ["Ta", 0.0628, 0.8657, 0.8174], ["La", 0.1851, 0.4619, 0.2649], ["O", 0.6699, 0.4182, 0.0672], ["O", 0.8218, 0.3819, 0.2745], ["O", 0.5257, 0.0982, 0.0276], ["O", 0.7874, 0.6758, 0.6113], ["O", 0.675, 0.8597, 0.4798], ["La", 0.4773, 0.2973, 0.087], ["O", 0.4096, 0.3934, 0.6672], ["Ta", 0.0781, 0.1199, 0.6372], ["Ta", 0.064, 0.7911, 0.2359], ["La", 0.251, 0.057, 0.9423], ["O", 0.9097, 0.8592, 0.4667], ["O", 0.2654, 0.3896, 0.4459], ["O", 0.32, 0.6121, 0.2904], ["O", 0.8019, 0.2753, 0.8796], ["La", 0.5456, 0.5623, 0.6175], ["La", 0.3141, 0.6939, 0.0565], ["O", 0.1609, 0.8108, 0.1137], ["Ta", 0.7803, 0.8656, 0.6054], ["O", 0.5989, 0.203, 0.683], ["O", 0.1441, 0.4394, 0.8179], ["Ta", 0.7239, 0.4239, 0.8946], ["O", 0.5569, 0.2876, 0.2869], ["O", 0.9505, 0.876, 0.6832], ["O", 0.9414, 0.1488, 0.527], ["O", 0.8029, 0.0235, 0.3418], ["O", 0.0041, 0.1864, 0.3045], ["Ta", 0.0658, 0.816, 0.5332], ["O", 0.0571, 0.2323, 0.9527], ["O", 0.6215, 0.8699, 0.9859], ["O", 0.5852, 0.9528, 0.2484], ["O", 0.4301, 0.1706, 0.4636], ["O", 0.7361, 0.024, 0.6212], ["Ta", 0.1588, 0.3751, 0.9637], ["O", 0.1676, 0.1114, 0.1207], ["Ta", 0.4755, 0.2734, 0.7582], ["La", 0.5915, 0.0014, 0.7945], ["O", 0.734, 0.672, 0.1081], ["O", 0.4363, 0.8763, 0.7174], ["O", 0.0534, 0.3611, 0.1295], ["O", 0.2951, 0.2872, 0.9668], ["O", 0.694, 0.8283, 0.7438], ["O", 0.4927, 0.4565, 0.4248], ["O", 0.2209, 0.8375, 0.8777], ["La", 0.7436, 0.8043, 0.2921], ["Ta", 0.0329, 0.1935, 0.1409], ["O", 0.1437, 0.7858, 0.3955], ["O", 0.1641, 0.799, 0.672], ["La", 0.1836, 0.4606, 0.6229], ["La", 0.8912, 0.5413, 0.1613], ["Ta", 0.9554, 0.0476, 0.3891], ["O", 0.5167, 0.7077, 0.1819], ["Ta", 0.872, 0.5731, 0.516], ["O", 0.445, 0.5069, 0.1019], ["O", 0.9118, 0.7824, 0.176], ["O", 0.3936, 0.6809, 0.8726], ["Ta", 0.4022, 0.31, 0.39], ["O", 0.9832, 0.7475, 0.8887], ["O", 0.331, 0.3007, 0.2421], ["Ta", 0.48, 0.6069, 0.3192], ["O", 0.0238, 0.6502, 0.5487], ["O", 0.5487, 0.3392, 0.8898], ["O", 0.6292, 0.5284, 0.2622], ["O", 0.1552, 0.0267, 0.7489], ["O", 0.6228, 0.5858, 0.918], ["La", 0.8062, 0.2803, 0.6306], ["O", 0.3757, 0.909, 0.0618], ["O", 0.5233, 0.6889, 0.4467], ["Ta", 0.5292, 0.9499, 0.0927], ["O", 0.4001, 0.1371, 0.8057], ["O", 0.7804, 0.0269, 0.8782], ["O", 0.9556, 0.1643, 0.7469], ["O", 0.3439, 0.636, 0.6417], ["O", 0.8494, 0.6225, 0.3613], ["O", 0.9462, 0.4326, 0.5706], ["O", 0.7201, 0.4731, 0.498]]}, "structure_after_r2scan": {"lattice_angstrom": [[11.563, 0.065, -0.096], [0.065, 10.622, 0.313], [-0.096, 0.313, 11.526]], "sites_fractional": [["O", 0.0422, 0.0055, 0.2496], ["La", 0.6037, 0.0607, 0.43], ["O", 0.6844, 0.4645, 0.7409], ["O", 0.6763, 0.2507, 0.4838], ["O", 0.8387, 0.5283, 0.9473], ["O", 0.2454, 0.4408, 0.0756], ["O", 0.9049, 0.1219, 0.0762], ["O", 0.1586, 0.2546, 0.6336], ["La", 0.8207, 0.7833, 0.9426], ["Ta", 0.3241, 0.736, 0.7455], ["Ta", 0.6683, 0.384, 0.3651], ["Ta", 0.604, 0.5975, 0.0862], ["O", 0.1033, 0.0139, 0.5028], ["O", 0.9853, 0.9531, 0.9023], ["O", 0.0819, 0.636, 0.1785], ["Ta", 0.896, 0.1246, 0.9092], ["Ta", 0.0671, 0.8519, 0.7988], ["La", 0.168, 0.4455, 0.275], ["O", 0.6736, 0.4332, 0.0812], ["O", 0.7999, 0.3588, 0.2874], ["O", 0.4663, 0.092, 0.0587], ["O", 0.8288, 0.6816, 0.5995], ["O", 0.6946, 0.8505, 0.4779], ["La", 0.4396, 0.3101, 0.104], ["O", 0.421, 0.3785, 0.6741], ["Ta", 0.0681, 0.1202, 0.6388], ["Ta", 0.0665, 0.8142, 0.2043], ["La", 0.2687, 0.0346, 0.9507], ["O", 0.927, 0.8799, 0.4424], ["O", 0.2557, 0.3995, 0.4625], ["O", 0.3139, 0.6085, 0.2785], ["O", 0.801, 0.2819, 0.8871], ["La", 0.5344, 0.5735, 0.6167], ["La", 0.2783, 0.668, 0.0442], ["O", 0.1617, 0.8662, 0.0903], ["Ta", 0.7959, 0.8672, 0.6077], ["O", 0.5998, 0.2018, 0.739], ["O", 0.1287, 0.4515, 0.8428], ["Ta", 0.7099, 0.4375, 0.9013], ["O", 0.5422, 0.2844, 0.3019], ["O", 0.9647, 0.8913, 0.6575], ["O", 0.9313, 0.1601, 0.525], ["O", 0.8063, 0.0582, 0.337], ["O", 0.0215, 0.2261, 0.3018], ["Ta", 0.0774, 0.8221, 0.5085], ["O", 0.0701, 0.1926, 0.9488], ["O", 0.6248, 0.8832, 0.9964], ["O", 0.5952, 0.9628, 0.249], ["O", 0.4245, 0.1584, 0.4878], ["O", 0.7265, 0.0295, 0.6194], ["Ta", 0.1657, 0.344, 0.9642], ["O", 0.2082, 0.1566, 0.1148], ["Ta", 0.4616, 0.2649, 0.7955], ["La", 0.5909, 0.9797, 0.7881], ["O", 0.75, 0.6785, 0.1217], ["O", 0.4631, 0.8109, 0.7148], ["O", 0.0435, 0.3528, 0.1064], ["O", 0.3113, 0.276, 0.9148], ["O", 0.7283, 0.8144, 0.7479], ["O", 0.4898, 0.4653, 0.4353], ["O", 0.2225, 0.8179, 0.8665], ["La", 0.7603, 0.8167, 0.2866], ["Ta", 0.0505, 0.1657, 0.1459], ["O", 0.1412, 0.8058, 0.3635], ["O", 0.17, 0.7967, 0.6549], ["La", 0.1631, 0.4704, 0.6347], ["La", 0.8818, 0.5003, 0.1518], ["Ta", 0.9551, 0.0763, 0.3863], ["O", 0.5322, 0.7418, 0.1926], ["Ta", 0.8809, 0.5636, 0.5024], ["O", 0.4523, 0.5369, 0.1116], ["O", 0.9155, 0.8316, 0.1482], ["O", 0.3582, 0.6213, 0.8659], ["Ta", 0.393, 0.3136, 0.4192], ["O", 0.9949, 0.7116, 0.8559], ["O", 0.321, 0.3015, 0.2748], ["Ta", 0.4698, 0.6248, 0.3168], ["O", 0.0432, 0.6443, 0.5236], ["O", 0.5439, 0.3467, 0.9158], ["O", 0.6219, 0.5442, 0.2756], ["O", 0.1486, 0.0252, 0.756], ["O", 0.6207, 0.6119, 0.9257], ["La", 0.7828, 0.2758, 0.6495], ["O", 0.3828, 0.8608, 0.0446], ["O", 0.4899, 0.7139, 0.4432], ["Ta", 0.5199, 0.9291, 0.1045], ["O", 0.411, 0.0922, 0.8092], ["O", 0.7731, 0.0224, 0.8854], ["O", 0.9458, 0.1623, 0.7472], ["O", 0.327, 0.6155, 0.6327], ["O", 0.883, 0.6132, 0.3418], ["O", 0.9503, 0.4216, 0.5778], ["O", 0.7247, 0.4877, 0.4955]]}, "run_times": ["r²SCAN and HSE06 on the channel's crystal in our DFT code (8 atoms): 120 s on 16 vCPUs (Intel Xeon).", "melt, quench and vibrations of the glass with PET-MAD, 6 runs (93 atoms): 1,301 to 1,402 s each on 4 vCPUs (AMD EPYC).", "r²SCAN relaxation of the glass in our DFT code, 6 runs (93 atoms): 274 to 782 s each on 16 vCPUs (AMD EPYC, Intel Xeon).", "levels of the glass in our DFT code, once with HSE06 and twice with dielectric-dependent PBE0, 6 runs (93 atoms): 253 to 1,895 s each on 16 vCPUs (AMD EPYC, Intel Xeon).", "melt and quench of the insulator on the channel with PET-MAD, 10 runs (209 atoms): 513 to 1,065 s each on 16 vCPUs (AMD EPYC, Intel Xeon).", "r²SCAN relaxation of the stack in our DFT code, 10 runs (209 atoms): 185 to 395 s each on 16 vCPUs (AMD EPYC, Intel Xeon)."]}